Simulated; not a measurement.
{"material": "YAg on Si(111)", "family": "metallic compounds on silicon and germanium", "design": {"semiconductor": "Si", "face": "(111)", "contact": "YAg"}, "name": "YAg on Si(111)", "semiconductor": "Si", "semiconductor_face": "(111)", "contact": "YAg", "contact_structure": "relaxed from COD 1509564", "contact_space_group": "Pm-3m", "spin": "none, so any magnetic order is left out", "terminating_element": null, "segregated_element": null, "method": "Periodic cells of alternating semiconductor and contact, each with two interfaces and its own orientation of the contact, which takes the strain. The learned potential PET-MAD chose each cell's endings and arrangement. Our DFT code then relaxed all but the semiconductor's middle in r²SCAN (PAW, 480 eV). A barrier joins r²SCAN's Fermi level to the bulk's HSE06 band edges through the electrostatic potential in that middle, with spin–orbit coupling in the valence edge. It and the interface energy are means of the cell's two interfaces. The interface energy is against the bulk semiconductor and the strained contact, whose strain energy is the learned potential's, at the chemical potentials given, which are in the middle of any range that is left free, and against the pure element for any added atoms. That with no reservoir has each cell at the potentials that favour it least, of those that the two crystals allow. A relaxation has settled once its forces are under 0.12 eV/Å and the next step promises under 0.03 eV, or once they are under 0.35 eV/Å and two steps have gained under 0.03 eV.", "check_against_measurements": {"summary": "This method failed its comparison with measurements on such contacts. Against published barriers of 12 compound contacts on Si and Ge, half of them sputtered nitrides and most with one reading, it was 0.30 eV off (root mean square). The difference between two contacts was 0.36 eV off, which is worse than the 0.26 eV of predicting none, and had the right sign in only 7 of 18 pairs that differ by 0.2 eV or more. Three of the nitrides, including the worst miss, had an amorphous layer at the interface, which the calculation lacks, but it fails without them too. SiGe and interface energies are unchecked. So these values are this method's, and aren't known to be a real contact's.", "properties": {}}, "notes": ["every interface is clean and at 0 K; the search lets the outer 3 to 4 Å of each crystal mix, which for a reactive metal can take up most or all of the contact, as that may be only 11 Å thick", "the search is short and can miss the lowest arrangement, and the barriers have no image lowering or band bending", "the k-mesh is shifted to leave out the zone's centre, so states at a band's very edge aren't sampled; a negative barrier means that the Fermi level lies in the band, and its size is rough", "VASP supplied the band edges' small steps from the k-mesh to the true extrema, and the spin–orbit shift"], "electron_barrier_eV": 0.3, "hole_barrier_eV": 0.82, "hse06_band_gap_eV": 1.12, "interface_energy_J_per_m2": 0.36, "interface_energy_with_no_reservoir_J_per_m2": 0.46, "values_are": "means over the cells", "cells_without_a_result": 0, "barrier_standard_error_eV": 0.1, "barrier_standard_error_is": "from the 0.14 eV by which such a contact's cells usually scatter", "chemical_potentials_against_the_elements_eV": {"Si": 0.0, "Y": -0.34, "Ag": -0.34}, "cells": [{"contact_face": "(111)", "contact_strains_percent": [-0.7, -0.7], "area_angstrom2": 89.7, "formula": "Ag22Si113Y25", "electron_barrier_eV": 0.25, "hole_barrier_eV": 0.87, "interface_energy_J_per_m2": 0.35, "rough_electron_barriers_at_the_semiconductors_upper_and_lower_faces_from_the_field_in_its_middle_eV": [0.3, 0.2], "k_mesh": [4, 4, 1], "largest_force_eV_per_angstrom": 0.074, "relaxation_settled": true, "thickest_mixed_layer_angstrom": 0.6, "contact_atoms": 47, "contact_atoms_over_3.6_angstrom_from_the_semiconductors": 28, "structure_from_the_learned_potential": {"lattice_angstrom": [[-1.923, 9.993, 0.0], [-7.693, -6.662, 0.0], [-3.551, 2.378, 38.008]], "species": ["Y", "Y", "Y", "Y", "Ag", "Ag", "Ag", "Ag", "Ag", "Y", "Y", "Ag", "Ag", "Y", "Y", "Y", "Y", "Si", "Si", "Si", "Si", "Si", "Si", "Si", "Si", "Si", "Si", "Si", "Si", "Si", "Si", "Si", "Si", "Si", "Si", "Si", "Si", "Si", "Si", "Si", "Si", "Si", "Si", "Si", "Si", "Si", "Si", "Si", "Si", "Si", "Si", "Si", "Si", "Si", "Si", "Si", "Si", "Si", "Si", "Si", "Si", "Si", "Si", "Si", "Si", "Si", "Si", "Si", "Si", "Si", "Si", "Si", "Si", "Si", "Si", "Si", "Si", "Si", "Si", "Si", "Si", "Si", "Si", "Si", "Si", "Si", "Si", "Si", "Si", "Si", "Si", "Si", "Si", "Si", "Si", "Si", "Si", "Si", "Si", "Si", "Si", "Si", "Si", "Si", "Si", "Si", "Si", "Si", "Si", "Si", "Si", "Si", "Si", "Si", "Si", "Si", "Si", "Si", "Si", "Si", "Si", "Si", "Si", "Si", "Si", "Si", "Si", "Si", "Si", "Y", "Y", "Y", "Y", "Ag", "Ag", "Si", "Y", "Y", "Y", "Ag", "Ag", "Ag", "Ag", "Ag", "Y", "Y", "Y", "Y", "Ag", "Ag", "Ag", "Ag", "Y", "Y", "Y", "Y", "Ag", "Ag", "Ag", "Ag"], "cartesian_positions_angstrom": [[-8.889, 1.16, -16.791], [-4.833, 4.537, -16.632], [-7.942, -3.889, -16.596], [-3.801, -0.313, -16.367], [-6.161, 1.868, -16.0], [-5.087, -3.196, -15.763], [-1.841, 5.136, -15.636], [-0.766, -0.047, -15.603], [-3.988, 7.154, -15.361], [-6.835, -0.617, -14.312], [-7.53, 3.974, -14.2], [-4.593, 1.609, -13.85], [-7.233, -3.529, -13.75], [-3.718, 4.567, -13.258], [-1.803, 1.112, -13.168], [-2.069, 7.847, -13.161], [-3.881, -2.216, -13.13], [-7.599, 2.253, -11.579], [-5.847, -1.088, -11.466], [-5.856, 5.463, -11.461], [-1.786, 5.521, -11.452], [-3.893, 2.209, -11.434], [-7.563, -4.4, -11.411], [-1.942, -1.085, -11.229], [-3.838, 6.594, -10.66], [-1.89, 3.3, -10.624], [-9.532, 3.342, -10.62], [-7.671, 0.077, -10.594], [-3.914, 0.006, -10.567], [-5.72, -3.279, -10.524], [-5.772, 3.314, -10.547], [-3.842, 6.644, -8.27], [-1.92, 3.325, -8.255], [-9.61, 3.329, -8.251], [-7.698, 0.024, -8.234], [-3.844, -0.002, -8.214], [-5.742, -3.322, -8.192], [-5.764, 3.329, -8.201], [-7.69, -2.211, -7.474], [-1.933, 7.774, -7.472], [-1.914, 1.11, -7.469], [-3.834, 4.437, -7.464], [-7.693, 4.441, -7.455], [-3.82, -2.223, -7.455], [-5.768, 1.107, -7.45], [-7.693, -2.221, -5.104], [-1.923, 7.773, -5.104], [-5.77, 1.11, -5.104], [-7.693, 4.442, -5.104], [-1.923, 1.11, -5.104], [-3.846, 4.442, -5.104], [-3.846, -2.221, -5.104], [-5.77, -1.11, -4.318], [-7.693, 2.221, -4.318], [-3.846, 2.221, -4.318], [-5.77, 5.552, -4.318], [-7.693, -4.442, -4.318], [-1.923, 5.552, -4.318], [-1.923, -1.11, -4.318], [-5.77, -1.11, -1.963], [-7.693, 2.221, -1.963], [-3.846, 2.221, -1.963], [-5.77, 5.552, -1.963], [-7.693, -4.442, -1.963], [-1.923, 5.552, -1.963], [-1.923, -1.11, -1.963], [-3.846, 0.0, -1.178], [-5.77, 3.331, -1.178], [-1.923, 3.331, -1.178], [-3.846, 6.662, -1.178], [-5.77, -3.331, -1.178], [-7.693, 0.0, -1.178], [-1.923, 9.993, -1.178], [-3.846, 0.0, 1.178], [-5.77, 3.331, 1.178], [-1.923, 3.331, 1.178], [-3.846, 6.662, 1.178], [-5.77, -3.331, 1.178], [-7.693, 0.0, 1.178], [-1.923, 9.993, 1.178], [-1.923, 1.11, 1.963], [-3.846, 4.442, 1.963], [-7.693, -2.221, 1.963], [-1.923, 7.773, 1.963], [-3.846, -2.221, 1.963], [-5.77, 1.11, 1.963], [-7.693, 4.442, 1.963], [-1.923, 1.11, 4.318], [-3.846, 4.442, 4.318], [-7.693, -2.221, 4.318], [-1.923, 7.773, 4.318], [-3.846, -2.221, 4.318], [-5.77, 1.11, 4.318], [-7.693, 4.442, 4.318], [-7.693, -4.442, 5.104], [-1.923, 5.552, 5.104], [-5.77, -1.11, 5.104], [-7.693, 2.221, 5.104], [-1.923, -1.11, 5.104], [-3.846, 2.221, 5.104], [-5.77, 5.552, 5.104], [-5.754, 5.534, 7.449], [-3.86, 2.209, 7.457], [-5.758, -1.111, 7.459], [-7.688, 2.227, 7.461], [-1.967, -1.121, 7.466], [-1.908, 5.568, 7.47], [-7.684, -4.438, 7.477], [-1.959, 9.971, 8.204], [-1.941, 3.332, 8.212], [-5.73, -3.333, 8.226], [-7.657, 0.015, 8.238], [-3.85, 6.649, 8.243], [-5.764, 3.33, 8.252], [-3.872, 0.009, 8.298], [-0.146, -0.047, 10.539], [-2.01, 3.322, 10.555], [-5.783, -3.347, 10.584], [-7.646, 0.067, 10.588], [-3.871, 6.64, 10.601], [-5.782, 3.377, 10.616], [-3.924, 0.062, 10.694], [-7.745, -2.207, 11.212], [-7.818, 4.362, 11.301], [-1.934, 7.681, 11.426], [-3.816, -2.19, 11.465], [-3.859, 4.483, 11.566], [-2.007, 1.143, 11.586], [-5.792, 1.244, 11.629], [-6.06, -1.163, 13.195], [-6.589, 5.605, 13.473], [-9.597, 3.388, 13.389], [-1.316, 3.437, 13.54], [-4.535, 3.019, 13.528], [-4.28, 7.842, 13.611], [-1.699, 7.142, 13.759], [-3.153, 0.53, 14.633], [-6.981, 1.854, 14.752], [-3.651, 5.222, 15.123], [-6.583, -3.147, 15.511], [-8.39, -0.928, 15.72], [-3.74, -2.547, 15.989], [-7.64, -5.708, 16.095], [-4.546, 2.542, 16.371], [-2.669, 8.124, 16.476], [-6.71, 4.722, 17.0], [-1.655, 3.078, 17.191], [-5.68, -0.534, 16.957], [-2.78, 0.223, 17.756], [-6.566, -3.147, 18.459], [-3.786, 5.119, 18.151], [-7.436, 1.831, 17.889], [-8.656, -0.683, 19.155], [-4.68, 2.416, 19.238], [-7.586, -6.109, 19.119], [-3.473, -2.511, 19.099], [-2.661, 8.016, 20.717], [-6.609, 4.739, 20.006], [-1.637, 3.087, 20.492], [-5.708, -0.389, 19.887]]}, "structure_relaxed_in_r2scan": {"lattice_angstrom": [[-1.923, 9.993, 0.0], [-7.693, -6.662, 0.0], [-3.526, 2.387, 38.02]], "species": ["Y", "Y", "Y", "Y", "Ag", "Ag", "Ag", "Ag", "Ag", "Y", "Y", "Ag", "Ag", "Y", "Y", "Y", "Y", "Si", "Si", "Si", "Si", "Si", "Si", "Si", "Si", "Si", "Si", "Si", "Si", "Si", "Si", "Si", "Si", "Si", "Si", "Si", "Si", "Si", "Si", "Si", "Si", "Si", "Si", "Si", "Si", "Si", "Si", "Si", "Si", "Si", "Si", "Si", "Si", "Si", "Si", "Si", "Si", "Si", "Si", "Si", "Si", "Si", "Si", "Si", "Si", "Si", "Si", "Si", "Si", "Si", "Si", "Si", "Si", "Si", "Si", "Si", "Si", "Si", "Si", "Si", "Si", "Si", "Si", "Si", "Si", "Si", "Si", "Si", "Si", "Si", "Si", "Si", "Si", "Si", "Si", "Si", "Si", "Si", "Si", "Si", "Si", "Si", "Si", "Si", "Si", "Si", "Si", "Si", "Si", "Si", "Si", "Si", "Si", "Si", "Si", "Si", "Si", "Si", "Si", "Si", "Si", "Si", "Si", "Si", "Si", "Si", "Si", "Si", "Si", "Y", "Y", "Y", "Y", "Ag", "Ag", "Si", "Y", "Y", "Y", "Ag", "Ag", "Ag", "Ag", "Ag", "Y", "Y", "Y", "Y", "Ag", "Ag", "Ag", "Ag", "Y", "Y", "Y", "Y", "Ag", "Ag", "Ag", "Ag"], "cartesian_positions_angstrom": [[-8.914, 1.143, -16.796], [-4.811, 4.52, -16.666], [-7.952, -3.907, -16.606], [-3.778, -0.321, -16.452], [-6.189, 1.863, -16.014], [-5.097, -3.247, -15.787], [-1.827, 5.09, -15.639], [-0.765, -0.066, -15.591], [-3.957, 7.106, -15.338], [-6.799, -0.664, -14.405], [-7.499, 3.973, -14.216], [-4.587, 1.579, -13.887], [-7.232, -3.512, -13.746], [-3.723, 4.593, -13.247], [-1.789, 1.111, -13.149], [-2.041, 7.839, -13.122], [-3.88, -2.194, -13.158], [-7.617, 2.289, -11.569], [-5.866, -1.083, -11.501], [-5.864, 5.483, -11.458], [-1.783, 5.527, -11.442], [-3.906, 2.209, -11.457], [-7.579, -4.417, -11.394], [-1.941, -1.079, -11.24], [-3.842, 6.595, -10.674], [-1.896, 3.298, -10.629], [-9.544, 3.343, -10.586], [-7.67, 0.095, -10.602], [-3.926, 0.007, -10.588], [-5.745, -3.271, -10.539], [-5.774, 3.326, -10.559], [-3.846, 6.65, -8.287], [-1.925, 3.33, -8.262], [-9.619, 3.325, -8.232], [-7.697, 0.026, -8.243], [-3.852, 0.002, -8.23], [-5.75, -3.317, -8.203], [-5.769, 3.332, -8.209], [-7.694, -2.209, -7.474], [-1.934, 7.769, -7.463], [-1.923, 1.114, -7.466], [-3.838, 4.443, -7.464], [-7.698, 4.444, -7.453], [-3.825, -2.221, -7.456], [-5.771, 1.11, -7.448], [-7.693, -2.221, -5.104], [-1.923, 7.773, -5.104], [-5.77, 1.11, -5.104], [-7.693, 4.442, -5.104], [-1.923, 1.11, -5.104], [-3.846, 4.442, -5.104], [-3.846, -2.221, -5.104], [-5.77, -1.11, -4.318], [-7.693, 2.221, -4.318], [-3.846, 2.221, -4.318], [-5.77, 5.552, -4.318], [-7.693, -4.442, -4.318], [-1.923, 5.552, -4.318], [-1.923, -1.11, -4.318], [-5.77, -1.11, -1.963], [-7.693, 2.221, -1.963], [-3.846, 2.221, -1.963], [-5.77, 5.552, -1.963], [-7.693, -4.442, -1.963], [-1.923, 5.552, -1.963], [-1.923, -1.11, -1.963], [-3.846, 0.0, -1.178], [-5.77, 3.331, -1.178], [-1.923, 3.331, -1.178], [-3.846, 6.662, -1.178], [-5.77, -3.331, -1.178], [-7.693, 0.0, -1.178], [-1.923, 9.993, -1.178], [-3.846, 0.0, 1.178], [-5.77, 3.331, 1.178], [-1.923, 3.331, 1.178], [-3.846, 6.662, 1.178], [-5.77, -3.331, 1.178], [-7.693, 0.0, 1.178], [-1.923, 9.993, 1.178], [-1.923, 1.11, 1.963], [-3.846, 4.442, 1.963], [-7.693, -2.221, 1.963], [-1.923, 7.773, 1.963], [-3.846, -2.221, 1.963], [-5.77, 1.11, 1.963], [-7.693, 4.442, 1.963], [-1.923, 1.11, 4.318], [-3.846, 4.442, 4.318], [-7.693, -2.221, 4.318], [-1.923, 7.773, 4.318], [-3.846, -2.221, 4.318], [-5.77, 1.11, 4.318], [-7.693, 4.442, 4.318], [-7.693, -4.442, 5.104], [-1.923, 5.552, 5.104], [-5.77, -1.11, 5.104], [-7.693, 2.221, 5.104], [-1.923, -1.11, 5.104], [-3.846, 2.221, 5.104], [-5.77, 5.552, 5.104], [-5.756, 5.536, 7.448], [-3.856, 2.208, 7.455], [-5.758, -1.104, 7.455], [-7.692, 2.228, 7.457], [-1.968, -1.12, 7.464], [-1.914, 5.558, 7.471], [-7.691, -4.438, 7.478], [-1.96, 9.971, 8.204], [-1.941, 3.326, 8.238], [-5.736, -3.329, 8.221], [-7.668, 0.014, 8.226], [-3.85, 6.649, 8.242], [-5.762, 3.326, 8.248], [-3.869, 0.013, 8.306], [-0.155, -0.05, 10.538], [-2.018, 3.303, 10.591], [-5.791, -3.343, 10.568], [-7.666, 0.069, 10.567], [-3.881, 6.636, 10.6], [-5.769, 3.373, 10.611], [-3.936, 0.066, 10.698], [-7.736, -2.194, 11.196], [-7.814, 4.373, 11.274], [-1.947, 7.667, 11.437], [-3.815, -2.18, 11.468], [-3.868, 4.48, 11.59], [-2.004, 1.1, 11.642], [-5.817, 1.248, 11.631], [-6.051, -1.13, 13.169], [-6.562, 5.635, 13.423], [-9.534, 3.323, 13.383], [-1.285, 3.4, 13.519], [-4.604, 3.012, 13.548], [-4.244, 7.884, 13.629], [-1.642, 7.091, 13.771], [-3.12, 0.553, 14.68], [-6.978, 1.808, 14.855], [-3.626, 5.177, 15.121], [-6.556, -3.146, 15.478], [-8.387, -0.959, 15.743], [-3.713, -2.55, 16.004], [-7.691, -5.662, 16.066], [-4.539, 2.547, 16.389], [-2.672, 8.146, 16.503], [-6.719, 4.728, 16.977], [-1.641, 3.106, 17.233], [-5.683, -0.547, 16.984], [-2.766, 0.229, 17.752], [-6.534, -3.151, 18.442], [-3.823, 5.127, 18.136], [-7.398, 1.843, 18.012], [-8.672, -0.698, 19.136], [-4.64, 2.419, 19.229], [-7.578, -6.095, 19.114], [-3.45, -2.488, 19.102], [-2.636, 8.017, 20.657], [-6.593, 4.746, 19.947], [-1.644, 3.085, 20.552], [-5.752, -0.366, 19.911]]}}, {"contact_face": "(111)", "contact_strains_percent": [-0.7, -0.7], "area_angstrom2": 89.7, "formula": "Ag22Si114Y26", "electron_barrier_eV": 0.35, "hole_barrier_eV": 0.76, "interface_energy_J_per_m2": 0.36, "k_mesh": [4, 4, 1], "largest_force_eV_per_angstrom": 0.088, "relaxation_settled": true, "thickest_mixed_layer_angstrom": 0.7, "contact_atoms": 48, "contact_atoms_over_3.6_angstrom_from_the_semiconductors": 32, "structure_from_the_learned_potential": {"lattice_angstrom": [[-1.923, 9.993, 0.0], [-7.693, -6.662, 0.0], [1.428, -2.744, 39.01]], "species": ["Ag", "Ag", "Ag", "Ag", "Y", "Y", "Y", "Y", "Ag", "Ag", "Ag", "Ag", "Y", "Y", "Y", "Y", "Si", "Y", "Si", "Si", "Si", "Si", "Si", "Si", "Si", "Si", "Si", "Si", "Si", "Si", "Si", "Si", "Si", "Si", "Si", "Si", "Si", "Si", "Si", "Si", "Si", "Si", "Si", "Si", "Si", "Si", "Si", "Si", "Si", "Si", "Si", "Si", "Si", "Si", "Si", "Si", "Si", "Si", "Si", "Si", "Si", "Si", "Si", "Si", "Si", "Si", "Si", "Si", "Si", "Si", "Si", "Si", "Si", "Si", "Si", "Si", "Si", "Si", "Si", "Si", "Si", "Si", "Si", "Si", "Si", "Si", "Si", "Si", "Si", "Si", "Si", "Si", "Si", "Si", "Si", "Si", "Si", "Si", "Si", "Si", "Si", "Si", "Si", "Si", "Si", "Si", "Si", "Si", "Si", "Si", "Si", "Si", "Si", "Si", "Si", "Si", "Si", "Si", "Si", "Si", "Si", "Si", "Si", "Si", "Si", "Si", "Si", "Si", "Si", "Si", "Y", "Ag", "Y", "Ag", "Si", "Y", "Y", "Y", "Ag", "Ag", "Ag", "Ag", "Y", "Y", "Y", "Y", "Ag", "Ag", "Ag", "Ag", "Y", "Y", "Y", "Y", "Ag", "Ag", "Ag", "Ag", "Y", "Y", "Y", "Y"], "cartesian_positions_angstrom": [[-3.86, 2.823, -17.027], [-7.72, -0.482, -17.104], [-6.703, -5.364, -17.142], [-2.967, -2.203, -16.9], [-6.773, 2.298, -16.463], [-1.901, 0.596, -16.281], [-2.879, 5.57, -16.311], [-5.914, -2.581, -16.039], [-5.985, 5.188, -15.616], [-2.035, 8.427, -15.32], [-4.733, 0.253, -15.143], [-1.134, 3.327, -15.132], [-8.376, 4.17, -13.896], [-4.583, 7.264, -13.734], [-7.659, 0.097, -13.686], [-4.808, 3.401, -13.654], [-2.379, 5.129, -13.625], [-2.088, 1.187, -12.933], [-5.753, -1.124, -11.668], [-7.641, 2.247, -11.537], [-5.79, 5.522, -11.549], [-7.633, -4.405, -11.489], [-1.94, 5.523, -11.375], [-1.933, -1.156, -11.368], [-3.893, 2.23, -11.183], [-5.74, -3.293, -10.668], [-9.586, 3.331, -10.649], [-7.639, 0.003, -10.648], [-3.912, -0.059, -10.58], [-3.887, 6.62, -10.57], [-1.877, 3.306, -10.538], [-5.815, 3.368, -10.531], [-5.755, -3.321, -8.287], [-7.687, 0.004, -8.273], [-9.602, 3.338, -8.269], [-3.851, -0.013, -8.23], [-3.854, 6.665, -8.22], [-1.884, 3.312, -8.2], [-5.77, 3.354, -8.192], [-1.916, 7.782, -7.481], [-7.662, -2.216, -7.465], [-5.769, 1.114, -7.464], [-7.701, 4.464, -7.462], [-1.916, 1.09, -7.463], [-3.82, 4.438, -7.456], [-3.852, -2.225, -7.451], [-7.693, -2.221, -5.104], [-1.923, 7.773, -5.104], [-5.77, 1.11, -5.104], [-7.693, 4.442, -5.104], [-1.923, 1.11, -5.104], [-3.846, 4.442, -5.104], [-3.846, -2.221, -5.104], [-5.77, -1.11, -4.318], [-7.693, 2.221, -4.318], [-3.846, 2.221, -4.318], [-5.77, 5.552, -4.318], [-7.693, -4.442, -4.318], [-1.923, 5.552, -4.318], [-1.923, -1.11, -4.318], [-5.77, -1.11, -1.963], [-7.693, 2.221, -1.963], [-3.846, 2.221, -1.963], [-5.77, 5.552, -1.963], [-7.693, -4.442, -1.963], [-1.923, 5.552, -1.963], [-1.923, -1.11, -1.963], [-3.846, 0.0, -1.178], [-5.77, 3.331, -1.178], [-1.923, 3.331, -1.178], [-3.846, 6.662, -1.178], [-5.77, -3.331, -1.178], [-7.693, 0.0, -1.178], [-1.923, 9.993, -1.178], [-3.846, 0.0, 1.178], [-5.77, 3.331, 1.178], [-1.923, 3.331, 1.178], [-3.846, 6.662, 1.178], [-5.77, -3.331, 1.178], [-7.693, 0.0, 1.178], [-1.923, 9.993, 1.178], [-1.923, 1.11, 1.963], [-3.846, 4.442, 1.963], [-7.693, -2.221, 1.963], [-1.923, 7.773, 1.963], [-3.846, -2.221, 1.963], [-5.77, 1.11, 1.963], [-7.693, 4.442, 1.963], [-1.923, 1.11, 4.318], [-3.846, 4.442, 4.318], [-7.693, -2.221, 4.318], [-1.923, 7.773, 4.318], [-3.846, -2.221, 4.318], [-5.77, 1.11, 4.318], [-7.693, 4.442, 4.318], [-7.693, -4.442, 5.104], [-1.923, 5.552, 5.104], [-5.77, -1.11, 5.104], [-7.693, 2.221, 5.104], [-1.923, -1.11, 5.104], [-3.846, 2.221, 5.104], [-5.77, 5.552, 5.104], [-3.85, 2.221, 7.438], [-7.712, -4.454, 7.456], [-1.918, 5.541, 7.458], [-1.92, -1.107, 7.471], [-5.774, -1.096, 7.468], [-5.77, 5.52, 7.47], [-7.699, 2.235, 7.48], [-5.783, -3.338, 8.189], [-3.844, 6.651, 8.215], [-1.934, 3.32, 8.22], [-3.84, 0.014, 8.222], [-7.707, 0.016, 8.252], [-5.757, 3.298, 8.272], [-0.01, 0.006, 8.303], [-5.817, -3.297, 10.518], [-1.964, 3.328, 10.559], [-3.85, 6.636, 10.556], [-3.856, 0.044, 10.562], [-7.75, 0.046, 10.613], [-5.74, 3.276, 10.641], [-0.077, 0.027, 10.699], [-3.852, -2.201, 11.323], [-7.775, -2.197, 11.413], [-7.65, 4.441, 11.416], [-3.832, 4.42, 11.484], [-5.787, 1.039, 11.54], [-2.007, 1.182, 11.594], [-1.999, 7.784, 11.57], [-5.785, -3.098, 13.376], [-4.039, -0.613, 13.412], [-4.156, 6.57, 13.519], [-1.24, 3.513, 13.644], [-6.794, 4.252, 13.646], [-7.903, -0.125, 13.666], [-0.09, 0.221, 13.769], [-4.395, 2.518, 13.804], [-7.258, 2.21, 15.514], [-2.481, -0.246, 15.66], [-2.952, 4.94, 15.596], [-6.912, -2.892, 15.912], [-6.328, 4.966, 16.316], [-5.345, -0.4, 16.336], [-1.684, 2.511, 16.511], [-2.369, 7.814, 16.546], [-3.395, -2.527, 17.683], [-7.191, -6.02, 17.443], [-4.602, 2.501, 17.152], [-8.275, -1.068, 17.635], [-7.227, 1.814, 18.538], [-3.461, 5.08, 18.581], [-6.305, -3.219, 18.756], [-2.46, 0.082, 18.745], [-6.319, 4.568, 19.616], [-2.443, 7.854, 19.561], [-5.362, -0.454, 19.467], [-1.483, 2.909, 19.589], [-8.271, -0.967, 20.674], [-4.394, 2.39, 20.533], [-7.23, -6.04, 20.667], [-3.373, -2.736, 20.763]]}, "structure_relaxed_in_r2scan": {"lattice_angstrom": [[-1.923, 9.993, 0.0], [-7.693, -6.662, 0.0], [1.412, -2.773, 38.988]], "species": ["Ag", "Ag", "Ag", "Ag", "Y", "Y", "Y", "Y", "Ag", "Ag", "Ag", "Ag", "Y", "Y", "Y", "Y", "Si", "Y", "Si", "Si", "Si", "Si", "Si", "Si", "Si", "Si", "Si", "Si", "Si", "Si", "Si", "Si", "Si", "Si", "Si", "Si", "Si", "Si", "Si", "Si", "Si", "Si", "Si", "Si", "Si", "Si", "Si", "Si", "Si", "Si", "Si", "Si", "Si", "Si", "Si", "Si", "Si", "Si", "Si", "Si", "Si", "Si", "Si", "Si", "Si", "Si", "Si", "Si", "Si", "Si", "Si", "Si", "Si", "Si", "Si", "Si", "Si", "Si", "Si", "Si", "Si", "Si", "Si", "Si", "Si", "Si", "Si", "Si", "Si", "Si", "Si", "Si", "Si", "Si", "Si", "Si", "Si", "Si", "Si", "Si", "Si", "Si", "Si", "Si", "Si", "Si", "Si", "Si", "Si", "Si", "Si", "Si", "Si", "Si", "Si", "Si", "Si", "Si", "Si", "Si", "Si", "Si", "Si", "Si", "Si", "Si", "Si", "Si", "Si", "Si", "Y", "Ag", "Y", "Ag", "Si", "Y", "Y", "Y", "Ag", "Ag", "Ag", "Ag", "Y", "Y", "Y", "Y", "Ag", "Ag", "Ag", "Ag", "Y", "Y", "Y", "Y", "Ag", "Ag", "Ag", "Ag", "Y", "Y", "Y", "Y"], "cartesian_positions_angstrom": [[-3.872, 2.834, -16.97], [-7.702, -0.472, -17.114], [-6.701, -5.325, -17.08], [-2.97, -2.206, -16.821], [-6.781, 2.291, -16.435], [-1.916, 0.602, -16.313], [-2.845, 5.564, -16.325], [-5.893, -2.537, -15.993], [-6.007, 5.203, -15.546], [-2.061, 8.44, -15.382], [-4.754, 0.285, -15.133], [-1.064, 3.306, -15.175], [-8.489, 4.092, -13.947], [-4.361, 7.24, -13.704], [-7.725, 0.107, -13.729], [-4.85, 3.39, -13.648], [-2.339, 4.955, -13.629], [-2.132, 1.16, -12.942], [-5.742, -1.11, -11.696], [-7.666, 2.26, -11.558], [-5.763, 5.549, -11.567], [-7.653, -4.425, -11.474], [-1.949, 5.528, -11.396], [-1.926, -1.134, -11.322], [-3.914, 2.23, -11.18], [-5.737, -3.287, -10.71], [-9.584, 3.337, -10.606], [-7.631, 0.013, -10.681], [-3.921, -0.055, -10.571], [-3.879, 6.626, -10.556], [-1.893, 3.313, -10.545], [-5.84, 3.397, -10.552], [-5.762, -3.321, -8.316], [-7.692, -0.001, -8.295], [-9.604, 3.329, -8.25], [-3.863, -0.011, -8.228], [-3.851, 6.665, -8.21], [-1.891, 3.312, -8.21], [-5.78, 3.355, -8.205], [-1.91, 7.772, -7.472], [-7.667, -2.217, -7.472], [-5.78, 1.114, -7.467], [-7.703, 4.469, -7.459], [-1.921, 1.088, -7.459], [-3.827, 4.434, -7.457], [-3.861, -2.228, -7.454], [-7.693, -2.221, -5.104], [-1.923, 7.773, -5.104], [-5.77, 1.11, -5.104], [-7.693, 4.442, -5.104], [-1.923, 1.11, -5.104], [-3.846, 4.442, -5.104], [-3.846, -2.221, -5.104], [-5.77, -1.11, -4.318], [-7.693, 2.221, -4.318], [-3.846, 2.221, -4.318], [-5.77, 5.552, -4.318], [-7.693, -4.442, -4.318], [-1.923, 5.552, -4.318], [-1.923, -1.11, -4.318], [-5.77, -1.11, -1.963], [-7.693, 2.221, -1.963], [-3.846, 2.221, -1.963], [-5.77, 5.552, -1.963], [-7.693, -4.442, -1.963], [-1.923, 5.552, -1.963], [-1.923, -1.11, -1.963], [-3.846, 0.0, -1.178], [-5.77, 3.331, -1.178], [-1.923, 3.331, -1.178], [-3.846, 6.662, -1.178], [-5.77, -3.331, -1.178], [-7.693, 0.0, -1.178], [-1.923, 9.993, -1.178], [-3.846, 0.0, 1.178], [-5.77, 3.331, 1.178], [-1.923, 3.331, 1.178], [-3.846, 6.662, 1.178], [-5.77, -3.331, 1.178], [-7.693, 0.0, 1.178], [-1.923, 9.993, 1.178], [-1.923, 1.11, 1.963], [-3.846, 4.442, 1.963], [-7.693, -2.221, 1.963], [-1.923, 7.773, 1.963], [-3.846, -2.221, 1.963], [-5.77, 1.11, 1.963], [-7.693, 4.442, 1.963], [-1.923, 1.11, 4.318], [-3.846, 4.442, 4.318], [-7.693, -2.221, 4.318], [-1.923, 7.773, 4.318], [-3.846, -2.221, 4.318], [-5.77, 1.11, 4.318], [-7.693, 4.442, 4.318], [-7.693, -4.442, 5.104], [-1.923, 5.552, 5.104], [-5.77, -1.11, 5.104], [-7.693, 2.221, 5.104], [-1.923, -1.11, 5.104], [-3.846, 2.221, 5.104], [-5.77, 5.552, 5.104], [-3.851, 2.219, 7.438], [-7.715, -4.453, 7.456], [-1.924, 5.546, 7.461], [-1.923, -1.102, 7.476], [-5.779, -1.096, 7.467], [-5.772, 5.532, 7.461], [-7.705, 2.23, 7.473], [-5.786, -3.34, 8.191], [-3.849, 6.656, 8.227], [-1.936, 3.323, 8.226], [-3.85, 0.011, 8.229], [-7.708, 0.013, 8.261], [-5.766, 3.309, 8.241], [-0.003, 0.009, 8.308], [-5.812, -3.304, 10.52], [-1.957, 3.327, 10.569], [-3.841, 6.642, 10.57], [-3.868, 0.045, 10.579], [-7.741, 0.05, 10.625], [-5.757, 3.292, 10.592], [-0.075, 0.02, 10.698], [-3.855, -2.204, 11.347], [-7.761, -2.199, 11.429], [-7.644, 4.434, 11.437], [-3.849, 4.408, 11.47], [-5.791, 1.086, 11.538], [-2.007, 1.172, 11.587], [-1.985, 7.786, 11.578], [-5.773, -3.138, 13.381], [-4.09, -0.628, 13.467], [-4.141, 6.549, 13.538], [-1.224, 3.519, 13.669], [-6.746, 4.225, 13.668], [-7.858, -0.106, 13.688], [-0.095, 0.238, 13.767], [-4.34, 2.481, 13.815], [-7.239, 2.221, 15.515], [-2.472, -0.263, 15.676], [-2.902, 4.966, 15.611], [-6.923, -2.841, 15.885], [-6.315, 4.96, 16.339], [-5.331, -0.366, 16.351], [-1.666, 2.522, 16.524], [-2.344, 7.844, 16.507], [-3.383, -2.494, 17.642], [-7.179, -6.004, 17.466], [-4.583, 2.533, 17.138], [-8.294, -1.092, 17.611], [-7.202, 1.806, 18.532], [-3.484, 5.086, 18.592], [-6.294, -3.21, 18.735], [-2.467, 0.109, 18.794], [-6.336, 4.55, 19.663], [-2.441, 7.864, 19.528], [-5.364, -0.459, 19.48], [-1.47, 2.919, 19.552], [-8.299, -0.949, 20.627], [-4.387, 2.408, 20.61], [-7.236, -6.071, 20.652], [-3.366, -2.761, 20.746]]}}], "notes_on_the_results": {"notes": ["the search could add or remove atoms at the chemical potentials given, as if from a reservoir, and the interface energy includes what that gained; had the two crystals been their only source, with pure elements left over, the same cells would give 0.46 J/m², or less if those elements reacted in turn"]}, "run_times": ["structure search with the learned potential PET-MAD, 2 runs (160 to 162 atoms): 638 to 984 s each on 16 vCPUs (AMD EPYC, Intel Xeon).", "r²SCAN relaxation in our DFT code, 2 runs (160 to 162 atoms): 148 to 150 s each on 16 vCPUs (AMD EPYC).", "r²SCAN single point in our DFT code (160 atoms): 1,048 s on 16 vCPUs (AMD EPYC).", "r²SCAN single point in our DFT code (162 atoms): 274 s on 16 vCPUs (AMD EPYC)."]}